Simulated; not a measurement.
{"formula": "C19H17NS2", "space_group": "P-1", "property": "refractive index and optical absorption", "method": {"name": "r²SCAN+rVV10 by independent particles, moved to HSE06's gap, without excitons, local fields, phonons or spin–orbit coupling", "program": "dft", "known_error": "In our tests on three crystals of molecules or rare-gas atoms the refractive index was 6 to 9% too high, partly because their relaxed cells are denser than the measured ones."}, "notes": ["The onsets rest on HSE06's gap, which is too narrow in such crystals, and leave out excitons, which lower a real edge and so take back much of that error, or reverse it. In our two tests, that gap lay 0.3 and 0.4 eV above the measured edge of absorption.", "Coordinates of k are in the reciprocal axes of the conventional cell.", "The remaining notes are on the crystal's structure and ground state.", "In a crystal of molecules, the gap in r²SCAN+rVV10 was typically 35 to 45% narrower than by G₀W₀ in our tests."], "structure": {"cell": {"a": 8.71, "b": 10.179, "c": 10.097, "alpha": 100.75, "beta": 113.92, "gamma": 98.44}, "sites": [["C", "2i", -0.0104, 0.3788, 0.0937], ["C", "2i", -0.012, 0.4694, 0.2143], ["C", "2i", 0.0394, 0.1076, 0.3327], ["C", "2i", 0.1606, 0.0154, 0.3386], ["C", "2i", 0.1444, 0.3515, 0.1012], ["C", "2i", 0.1417, 0.5323, 0.3453], ["C", "2i", 0.2383, 1.0051, 0.2415], ["C", "2i", 0.2353, 0.1638, 0.7606], ["C", "2i", 0.2966, 0.8621, 0.4532], ["C", "2i", 0.2984, 0.4165, 0.2306], ["C", "2i", 0.2972, 0.5059, 0.3521], ["C", "2i", 0.273, 0.0907, 0.8694], ["C", "2i", 0.3495, 0.9188, 0.2537], ["C", "2i", 0.318, 0.7834, 0.5679], ["C", "2i", 0.38, 0.846, 0.3617], ["C", "2i", 0.3486, 0.2884, 0.7883], ["C", "2i", 0.423, 0.1459, 0.0063], ["C", "2i", 0.4649, 0.7302, 0.9678], ["C", "2i", 0.5003, 0.6586, 0.0773], ["H", "2i", 0.0049, 0.8964, 0.581], ["H", "2i", 0.1026, 0.2148, 0.3503], ["H", "2i", 0.1316, 0.5063, 0.7925], ["H", "2i", 0.1304, 0.6691, 0.0078], ["H", "2i", 0.1456, 0.2819, 0.0063], ["H", "2i", 0.1193, 0.1245, 0.6551], ["H", "2i", 0.2086, 0.0624, 0.1576], ["H", "2i", 0.3165, 0.8466, 0.6673], ["H", "2i", 0.3172, 0.3439, 0.7024], ["H", "2i", 0.3482, 0.6911, 0.862], ["H", "2i", 0.4125, 0.9069, 0.1805], ["H", "2i", 0.4173, 0.5562, 0.4523], ["H", "2i", 0.4116, 0.5627, 0.058], ["H", "2i", 0.4203, 0.3976, 0.2365], ["H", "2i", 0.4677, 0.779, 0.3748], ["H", "2i", 0.4382, 0.7496, 0.6025], ["H", "2i", 0.4531, 0.0901, 0.0915], ["N", "2i", 0.1886, 0.945, 0.4415], ["S", "2i", 0.1314, 0.6369, 0.5009], ["S", "2i", 0.1472, 0.9293, 0.8486]], "relaxed_in": "r²SCAN+rVV10", "starting_structure": "a measured one from the Crystallography Open Database"}, "values": {"refractive_index_at_long_wavelengths": 1.84, "electronic_permittivity": 3.38, "refractive_index_at_589_nm": 1.89, "refractive_index_at_589_nm_by_polarisation": {"at 30° from a": 1.86, "at 31° from c": 1.9, "at 56° from b": 1.92}, "birefringence_at_long_wavelengths": 0.052, "birefringence_at_589_nm": 0.061, "abbe_number": 20, "onset_of_direct_absorption_at_1_per_μm_eV": 4.06, "onset_above_band_gap_eV": 0.03, "onset_of_direct_absorption_at_10_per_μm_eV": 4.39, "direct_absorption_at_589_nm_per_μm": 0, "efficiency_of_an_ideal_solar_cell_0.5_μm_thick_by_direct_absorption_percent": 0.0}, "ground_state": {"method": "r²SCAN+rVV10", "program": "dft", "energy_above_hull_meV_per_atom": 171, "magnetic_order": "none"}, "notes_on_the_results": {"notes": ["Every transition is moved up by 0.82 eV, which makes the least direct gap 4.06 eV, as in HSE06. The band gap in HSE06 is 4.03 eV, and without phonons nothing is absorbed between the two.", "The transition across r²SCAN+rVV10's least direct gap, at the zone-boundary point k = (0, 0.5, 0), is weak: its Kane energy 2|p|²/m is 0.27 eV, as a mean over polarisations. The first transition at that point whose mean Kane energy is 1 eV or more lies 0.70 eV higher.", "Some polarisation reaches 1 per μm at 4.06 eV, and at 4.17 eV all of them do, a spread of 0.11 eV. The first polarisation lies at 36° from b and the last at 22° from c, 72° apart.", "Up to 11 eV, the mean ε₂, smoothed by 0.1 eV, has peaks of 2.9 at 4.8 eV, 3.3 at 5.3 eV and 4.7 at 6.2 eV.", "The remaining notes are on the crystal's structure and ground state.", "Its volume ends 5% smaller than in the measured structure from which it began. The calculation leaves out thermal and zero-point expansion."]}, "run_times": {"this_property": ["HSE06 single point with band energies (78 atoms, 8 k-points, bands at 7 k-points): 46 s on 32 vCPUs (Intel Xeon).", "r²SCAN+rVV10 single point with independent-particle optics (78 atoms, 36 k-points, 298 bands, k·p interpolation between the k-points): 2.1 min on 16 vCPUs (Intel Xeon).", "r²SCAN+rVV10 single point with independent-particle optics (78 atoms, 36 k-points, 1 k-point for the optics, 109 empty bands): 49 s on 16 vCPUs (Intel Xeon).", "Together these used 71 vCPU-minutes."]}}